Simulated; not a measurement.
{"material": "amorphous SiO₂/largely crystalline HfO₂ with an oxide layer of 75% Tl and 25% La", "family": "dipole layers between amorphous silica and largely crystalline hafnia", "design": {"dopant": "Tl", "codopant": "La", "share": 25}, "added_cations_1e14_per_cm2": {"La": 1.81, "Tl": 5.44}, "method": "Learned potentials made this structure. NEP89 quenched the two films, and PET-MAD relaxed them, and then, with every mass set to 25 u, melted the middle of the stack at 5000 K, held it at 3200 K for 4.5 ps, cooled it to 1400 K in 9 ps and then to 100 K, and relaxed it. r²SCAN at 500 eV (PAW, Γ point, dipole correction) then relaxed it for up to 12 steps, towards 0.12 eV/Å. Atoms tagged 0 stayed where the potentials put them, and those tagged 2 moved as one body. The undoped stacks' and crystalline oxides' values were calculated beforehand in the DFT code, with the same PAW files. A threshold shift is the vacuum step of a blank, which is the same stack with a layer of HfO₂, less this stack's.", "check_against_measurements": "This method missed its check: for six elements, differences between mean shifts were 0.32 V off, where 0.25 was allowed and predicting no change gives 0.44. That supports a large change's direction, and not its size. The other quantities are unchecked. No measured shift was compared for Tl.", "limits": "There is no silicon channel, gate metal or fixed charge, and the layer was put at the interface by hand. The potentials have no explicit long-range electrostatics. PET-MAD's energies favour large dipoles more than r²SCAN's do, so it probably exaggerates differences between layers. The slab's free faces can set its gap. The melt's height is fixed by an assumed volume for each oxide, which the added thickness mostly repeats.", "note": "This is one small glass. Its step scatters from glass to glass by 0.6 to 1.2 V, depending on the layer, so only the mean of many is a prediction. A state's shares are as the DFT code divides it among the atoms, and another division would give other shares.", "zero_of_the_shifts": "The blank only adds HfO₂ to HfO₂, which should shift nothing, yet its vacuum step lies 0.26 ± 0.05 V from that of the stack with no layer, for an unknown cause. So the zero of these shifts is unsure by about that much, and those from the blank were mostly more negative than the measured ones.", "threshold_shift_of_all_cells_V": {"mean": -1.09, "standard_error": 0.087, "cells": 125, "mean_from_the_stack_with_no_layer": -0.82}, "r2SCAN": {"vacuum_step_hafnia_less_silica_eV": -1.007, "slab_gap_eV": 2.87, "highest_filled_state_shares": {"Si": 0.04, "O": 0.67, "Hf": 0.0, "Tl": 0.29, "La": 0.0}, "lowest_empty_state_shares": {"Si": 0.01, "O": 0.25, "Hf": 0.01, "Tl": 0.71, "La": 0.01}, "threshold_shift_V": -1.395, "largest_force_left_eV_per_angstrom": 0.381, "dopants": {"La": {"effective_coordination_number": 4.01, "oxygen_bond_angstrom": 2.353, "share_of_its_oxygens_on_Si": 0.44, "share_of_its_oxygens_on_Hf": 0.67}, "Tl": {"effective_coordination_number": 2.24, "oxygen_bond_angstrom": 2.462, "share_of_its_oxygens_on_Si": 0.82, "share_of_its_oxygens_on_Hf": 0.27}}, "Si_O_Si_bridges": 41, "oxygens_on_one_Si": 14, "O_O_bonds": 0}, "structure_from_the_learned_potentials": {"cell_angstrom": [10.5, 10.5, 29.0], "elements": "Si O O O O O Si Si Si O O Si O O O O Si O Si O O Si Si O O O Si O O Si O O Si Si O Si O Si O O Si Si Si O O O O O Si O O O O O O O O O Si O O O Si O Si O Si O O O Si O Hf Hf Hf O O O O O O O O O O O O Hf Hf Hf O O Hf Hf Hf O Hf Hf O Hf Hf O O O O O Hf O O O Hf Hf O Hf O O O Hf O Hf O O O O O O O O Hf O O O O O O Hf Hf Hf O Hf O O O O O Tl Tl O Tl Tl O O O Tl Tl La La O", "tags": "11100010111010010101100000010100011110001100100101010010101101101001010122221122211221111112112221212121112211112111221221111222221221212221112211111111111111", "positions_angstrom": [[10.073, 6.603, 10.66], [9.183, 5.578, 9.76], [4.234, 10.213, 9.905], [1.648, 9.165, 5.519], [3.771, 7.743, 5.141], [7.476, 1.032, 5.782], [6.11, 5.757, 19.269], [8.667, 5.42, 8.195], [7.701, 2.092, 16.478], [4.825, 5.222, 18.396], [7.414, 3.628, 9.761], [5.131, 8.196, 5.928], [10.359, 8.088, 10.075], [7.151, 5.95, 8.075], [3.136, 3.356, 7.084], [5.488, 5.896, 12.096], [9.757, 3.975, 6.173], [9.265, 6.78, 12.073], [4.71, 3.02, 7.056], [5.264, 3.317, 11.272], [2.008, 4.258, 9.287], [0.182, 9.459, 6.135], [2.316, 7.725, 5.837], [6.136, 0.165, 7.804], [9.752, 8.157, 5.798], [8.655, 4.036, 7.361], [6.038, 0.501, 6.244], [1.329, 9.544, 11.831], [9.465, 2.635, 5.368], [1.724, 4.459, 10.892], [4.958, 1.707, 6.118], [1.26, 6.576, 5.418], [10.224, 6.617, 5.983], [4.673, 8.734, 10.535], [6.136, 4.524, 20.326], [6.084, 2.814, 9.92], [8.054, 3.434, 15.626], [5.891, 5.716, 7.086], [1.317, 1.88, 8.386], [0.708, 3.971, 6.89], [5.829, 10.466, 9.368], [4.652, 4.478, 12.242], [0.189, 0.71, 8.545], [9.818, 6.382, 7.554], [9.531, 4.795, 20.106], [0.458, 9.828, 7.711], [9.933, 0.17, 5.419], [6.385, 1.212, 10.214], [9.016, 1.282, 6.135], [9.09, 1.172, 16.473], [6.062, 6.858, 5.912], [10.418, 0.311, 10.073], [9.345, 1.273, 7.756], [4.539, 5.926, 7.978], [3.744, 7.611, 9.834], [2.402, 7.455, 7.447], [0.974, 5.899, 11.022], [9.585, 5.311, 5.244], [10.467, 9.448, 10.994], [3.128, 4.704, 11.7], [4.741, 8.423, 7.499], [4.633, 8.435, 12.131], [8.675, 8.119, 12.822], [5.104, 2.772, 8.601], [5.582, 7.305, 12.938], [5.697, 9.625, 5.422], [1.774, 3.389, 7.955], [0.888, 3.255, 11.509], [5.662, 4.224, 6.486], [5.032, 7.102, 14.42], [3.788, 7.325, 8.254], [6.222, 8.976, 9.989], [4.35, 4.497, 23.419], [7.85, 9.75, 23.437], [6.1, 1.833, 22.322], [7.85, 0.718, 22.045], [6.039, 9.738, 19.787], [7.073, 7.925, 12.91], [6.102, 8.456, 23.806], [4.351, 3.244, 21.834], [7.854, 8.499, 21.852], [0.774, 7.517, 18.129], [4.219, 2.28, 18.151], [6.098, 5.645, 23.852], [6.097, 0.399, 23.858], [6.043, 2.024, 20.162], [7.064, 2.655, 17.94], [2.53, 6.178, 18.258], [7.998, 9.085, 19.765], [9.819, 4.238, 16.361], [7.532, 5.455, 18.52], [4.35, 0.717, 22.037], [5.938, 0.89, 18.445], [0.71, 3.621, 19.629], [4.35, 9.752, 23.434], [0.85, 0.718, 22.038], [0.85, 4.499, 23.425], [9.502, 6.271, 18.633], [4.352, 8.497, 21.851], [7.938, 3.494, 19.688], [7.849, 4.497, 23.423], [2.927, 5.53, 16.385], [2.6, 0.402, 23.855], [1.115, 2.205, 18.199], [7.906, 0.236, 18.527], [9.429, 6.168, 16.473], [2.602, 7.087, 22.332], [9.597, 3.205, 23.798], [9.574, 2.136, 20.204], [9.8, 10.031, 19.938], [4.311, 3.493, 19.755], [0.908, 8.781, 19.742], [9.603, 8.458, 23.808], [9.845, 1.053, 18.41], [0.573, 3.793, 14.978], [6.412, 1.135, 16.17], [7.851, 5.973, 22.039], [9.599, 1.836, 22.326], [9.627, 7.495, 20.243], [9.602, 7.088, 22.333], [2.602, 5.646, 23.852], [2.548, 7.339, 20.163], [3.915, 7.612, 17.975], [0.886, 10.199, 17.949], [2.598, 9.909, 19.966], [2.601, 3.206, 23.79], [0.846, 3.245, 21.84], [9.601, 0.401, 23.859], [2.6, 1.834, 22.321], [7.85, 3.246, 21.837], [2.582, 4.601, 19.63], [9.6, 5.646, 23.852], [0.852, 5.97, 22.038], [0.636, 5.026, 18.067], [0.85, 8.496, 21.851], [2.642, 0.905, 18.594], [0.85, 9.752, 23.433], [6.101, 7.088, 22.331], [6.099, 3.204, 23.792], [4.268, 8.694, 19.57], [6.0, 7.188, 20.017], [2.683, 2.103, 20.231], [4.352, 5.97, 22.034], [2.6, 8.458, 23.805], [9.341, 8.31, 14.268], [4.635, 1.474, 14.614], [2.632, 1.262, 11.36], [9.111, 9.414, 11.916], [0.106, 1.913, 13.61], [1.669, 5.654, 14.172], [4.261, 10.258, 18.061], [9.402, 3.242, 18.107], [4.657, 4.062, 13.818], [8.605, 3.675, 11.704], [2.277, 8.866, 13.824], [5.005, 5.356, 15.85], [9.777, 8.634, 16.375], [8.398, 8.05, 18.09]]}, "structure_after_r2SCAN": {"cell_angstrom": [10.5, 10.5, 29.0], "elements": "Si O O O O O Si Si Si O O Si O O O O Si O Si O O Si Si O O O Si O O Si O O Si Si O Si O Si O O Si Si Si O O O O O Si O O O O O O O O O Si O O O Si O Si O Si O O O Si O Hf Hf Hf O O O O O O O O O O O O Hf Hf Hf O O Hf Hf Hf O Hf Hf O Hf Hf O O O O O Hf O O O Hf Hf O Hf O O O Hf O Hf O O O O O O O O Hf O O O O O O Hf Hf Hf O Hf O O O O O Tl Tl O Tl Tl O O O Tl Tl La La O", "tags": "11100010111010010101100000010100011110001100100101010010101101101001010122221122211221111112112221212121112211112111221221111222221221212221112211111111111111", "positions_angstrom": [[10.065, 6.665, 10.597], [9.194, 5.586, 9.749], [4.311, 10.204, 9.976], [1.648, 9.165, 5.519], [3.771, 7.743, 5.141], [7.476, 1.032, 5.782], [5.42, 6.343, 19.033], [8.667, 5.42, 8.195], [7.053, 2.669, 16.232], [4.114, 5.813, 18.197], [7.403, 3.685, 9.771], [5.131, 8.196, 5.928], [10.261, 8.155, 9.999], [7.151, 5.95, 8.075], [3.136, 3.356, 7.084], [5.648, 5.831, 12.134], [9.757, 3.975, 6.173], [9.268, 6.817, 12.021], [4.71, 3.02, 7.056], [5.252, 3.303, 11.244], [1.954, 4.264, 9.278], [0.182, 9.459, 6.135], [2.316, 7.725, 5.837], [6.136, 0.165, 7.804], [9.752, 8.157, 5.798], [8.655, 4.036, 7.361], [6.038, 0.501, 6.244], [1.247, 9.537, 11.807], [9.465, 2.635, 5.368], [1.78, 4.62, 10.864], [4.958, 1.707, 6.118], [1.26, 6.576, 5.418], [10.224, 6.617, 5.983], [4.764, 8.701, 10.542], [5.46, 5.111, 20.087], [6.104, 2.824, 9.901], [7.38, 3.994, 15.34], [5.891, 5.716, 7.086], [1.317, 1.88, 8.386], [0.708, 3.971, 6.89], [5.878, 10.462, 9.378], [4.647, 4.524, 12.156], [0.189, 0.71, 8.545], [9.818, 6.382, 7.554], [8.829, 5.361, 19.802], [0.458, 9.828, 7.711], [9.933, 0.17, 5.419], [6.451, 1.227, 10.187], [9.016, 1.282, 6.135], [8.408, 1.698, 16.203], [6.062, 6.858, 5.912], [10.385, 0.359, 10.072], [9.345, 1.273, 7.756], [4.539, 5.926, 7.978], [3.788, 7.628, 9.829], [2.402, 7.455, 7.447], [1.014, 6.051, 10.906], [9.585, 5.311, 5.244], [10.398, 9.476, 10.967], [3.247, 4.945, 11.475], [4.741, 8.423, 7.499], [4.765, 8.362, 12.123], [8.711, 8.151, 12.794], [5.104, 2.772, 8.601], [5.653, 7.234, 12.993], [5.697, 9.625, 5.422], [1.774, 3.389, 7.955], [1.002, 3.484, 11.66], [5.662, 4.224, 6.486], [4.991, 6.994, 14.418], [3.788, 7.325, 8.254], [6.296, 8.962, 9.955], [3.656, 5.08, 23.136], [7.156, 10.332, 23.154], [5.405, 2.415, 22.04], [7.156, 1.3, 21.762], [5.346, 10.32, 19.461], [7.136, 7.904, 13.085], [5.407, 9.038, 23.524], [3.657, 3.827, 21.551], [7.159, 9.082, 21.569], [0.069, 8.076, 17.82], [3.524, 2.895, 17.853], [5.403, 6.227, 23.569], [5.402, 0.981, 23.576], [5.342, 2.614, 19.864], [6.287, 3.314, 17.61], [1.901, 6.694, 17.932], [7.315, 9.701, 19.491], [9.17, 4.814, 16.086], [6.815, 6.045, 18.249], [3.656, 1.299, 21.754], [5.226, 1.479, 18.141], [0.028, 4.206, 19.371], [3.655, 10.334, 23.151], [0.155, 1.301, 21.755], [0.155, 5.081, 23.142], [8.793, 6.844, 18.35], [3.658, 9.079, 21.568], [7.235, 4.063, 19.406], [7.154, 5.079, 23.14], [2.41, 5.892, 16.174], [1.905, 0.984, 23.572], [0.416, 2.799, 17.938], [7.216, 0.923, 18.328], [8.686, 6.689, 16.229], [1.907, 7.67, 22.049], [8.902, 3.788, 23.515], [8.892, 2.734, 19.922], [9.138, 10.614, 19.651], [3.621, 4.07, 19.497], [0.234, 9.327, 19.461], [8.908, 9.04, 23.525], [9.169, 1.625, 18.147], [-0.021, 4.427, 14.704], [5.759, 1.706, 15.918], [7.156, 6.555, 21.756], [8.905, 2.418, 22.044], [8.937, 8.07, 19.955], [8.907, 7.671, 22.05], [1.907, 6.228, 23.569], [1.843, 7.91, 19.89], [3.146, 8.233, 17.708], [0.206, 10.77, 17.637], [1.891, 10.5, 19.68], [1.907, 3.788, 23.507], [0.151, 3.828, 21.558], [8.907, 0.983, 23.576], [1.906, 2.417, 22.038], [7.155, 3.828, 21.554], [1.883, 5.173, 19.372], [8.905, 6.228, 23.57], [0.157, 6.552, 21.755], [-0.065, 5.574, 17.773], [0.156, 9.078, 21.568], [1.949, 1.486, 18.308], [0.156, 10.335, 23.15], [5.406, 7.67, 22.048], [5.404, 3.786, 23.509], [3.558, 9.284, 19.286], [5.293, 7.777, 19.756], [2.013, 2.673, 19.947], [3.657, 6.553, 21.751], [1.906, 9.04, 23.522], [9.542, 8.44, 14.138], [4.998, 1.463, 13.699], [2.479, 1.27, 11.162], [9.005, 9.447, 11.836], [0.569, 2.4, 13.856], [1.311, 6.187, 13.994], [3.557, 10.849, 17.777], [8.647, 3.777, 17.781], [4.424, 4.005, 13.673], [8.56, 3.764, 11.772], [2.311, 9.164, 13.858], [4.56, 5.22, 15.779], [9.195, 9.214, 16.15], [7.72, 8.675, 17.818]]}, "run_times": ["melt and quench of 2 cells with the learned potential PET-MAD, 64 runs (158 atoms): 2,806 to 4,915 s each on 4 vCPUs (AMD EPYC, Intel Xeon).", "r²SCAN relaxation, 125 runs (158 atoms): 82 to 870 s each on 16 vCPUs (AMD EPYC, Intel Xeon).", "HSE06 single point, 4 runs (158 atoms): 416 to 994 s each on 16 vCPUs (AMD EPYC, Intel Xeon)."]}